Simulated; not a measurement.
{"formula": "FrCoO2", "space_group": "Cmcm", "property": "relaxed structure and formation energy", "method": {"name": "r²SCAN+U (U = 2.3 eV on Co)", "program": "dft", "known_error": "On oxides and halides with a U in our tests, it missed measured formation enthalpies by 0.03 eV per atom and volumes by 1% on average."}, "notes": ["DFT took every step of the relaxation. No distortion of lower symmetry was looked for, except any that an order of spins or orbitals brings, so the crystal may be unstable against one.", "The values with spin–orbit coupling rest on a further run, with no atom moved and the spins started along c. All the others leave it out.", "The hull is built from a list of measured and predicted phases of these elements, in the same method. Most of those were relaxed by a learned potential and then loosely by DFT, which in a few left the potential's cell as it was.", "The energies of the metals with a U, and of O₂, F₂ and Cl₂, each have a shift that is fitted to measured formation enthalpies.", "The formation energy is relative to bcc Fr (a calculated form, as the solid has never been made), Co's fitted energy and O₂'s fitted energy.", "Nearly all the compounds of Fr from which the hull is built are copies of like elements' compounds, so a missing competing phase is likelier than usual.", "Francium has no stable isotope, so this crystal is radioactive.", "In our tests on oxides, the gap in r²SCAN with a U missed measured ones by 0.5 eV on average, and was about as often too wide as too narrow.", "r²SCAN+U can choose the wrong magnetic order, or give one to a crystal that really has none."], "caution": "Some of these results are doubtful; see the notes after them.", "structure": {"cell": {"a": 5.51, "b": 12.431, "c": 5.454}, "sites": [["Fr", "4c", 0, 0.1851, 0.25], ["Co", "4c", 0, 0.4985, 0.25], ["O", "8f", 0, 0.4019, 0.5028]], "relaxed_in": "r²SCAN+U (U = 2.3 eV on Co)", "before_relaxation": {"source": "a guess, made by putting other elements into another crystal's structure, with its cell estimated from like compounds, by learned potentials and a fit to DFT's volumes", "space_group": "C2/c", "cell": {"a": 5.437, "b": 12.427, "c": 5.496, "beta": 92.45}, "sites": [["Fr", "4e", 0, 0.1832, 0.25], ["Co", "4e", 0, 0.4983, 0.25], ["O", "8f", 0.0087, 0.3988, 0.9979]]}}, "values": {"formation_energy_eV_per_atom": -1.343, "energy_above_hull_meV_per_atom": 17, "band_gap_eV": 2.27, "gap_is_direct": false, "least_direct_gap_eV": 2.32, "density_g_per_cm3": 5.58, "volume_Å3_per_atom": 23.35, "magnetic_order": "antiferromagnetic", "kind_of_order_is_decided_in_this_method": true, "net_moment_μB_per_formula_unit": 0.0, "formation_energy_with_spin_orbit_eV_per_atom": -1.346, "band_gap_with_spin_orbit_eV": 2.26, "dimensions_of_bonding": 3, "is_polar": false, "nearest_neighbours_Å": {"Co–O": 1.83, "Fr–O": 3.03}, "neighbours": {"Fr": "6 O (2 at 3.03 and 4 at 3.25 Å)", "Co": "4 O at 1.83 Å [CoO₄ square, angles 84 to 98°]", "O": "2 Co at 1.83 Å (96° apart) and 3 Fr (1 at 3.03 and 2 at 3.25 Å)"}, "shortest_distances_of_other_pairs_Å": {"Co–Co": 2.73, "Fr–Co": 3.6}, "lowest_mixture_of_other_formulas": [{"formula": "Fr6Co2O7", "space_group": "P2_1/c", "share_of_atoms": 0.375, "formation_energy_eV_per_atom": -1.34, "structure_is_by_analogy": true}, {"formula": "Co3O4", "space_group": "Fd-3m", "share_of_atoms": 0.35, "formation_energy_eV_per_atom": -1.309, "structure_is_from": "the Materials Project"}, {"formula": "Fr4Co2O5", "space_group": "C2/c", "share_of_atoms": 0.275, "formation_energy_eV_per_atom": -1.339, "structure_is_by_analogy": true}], "energy_above_that_mixture_meV_per_atom": -14}, "notes_on_the_results": {"notes": ["The crystal's relaxation began in space group C2/c with 8 atoms in the primitive cell, and ended within 0.03 Å of the higher symmetry of space group Cmcm.", "Through its 4 O, Co shares edges with 2 Co. That count leaves out Fr.", "The crystal lies 17 meV per atom above another structure of this formula, one built by analogy with a form of CsCoO₂, in space group Cmce. That structure has a formation energy of −1.360 eV per atom and 20.2 Å³ per atom, and is listed with 16 atoms in its primitive cell. On its own mesh of k-points, that structure's gap is 1.8 eV in r²SCAN+U (a full calculation may find another magnetic order, and a gap that differs by about 1 eV).", "Occupations of the d shells' natural orbitals, out of 1 for each spin, with U = 2.3 eV on Co: Co, majority 1.00 × 2, 0.99, 0.96, 0.56 and minority 1.00, 0.95, 0.38, 0.16, 0.15.", "The electrons with a U may settle in several states, and this is the lowest that a search found in this cell.", "The band gap is indirect, from the zone-boundary point k = (0.5, 0.5, 0.5) to the zone-boundary point k = (0, 1, 0.5). The least direct gap lies at the zone-boundary point k = (0, 0, 0.5). Here k is in the reciprocal axes of the conventional cell."]}, "run_times": {"relaxation_and_ground_state": ["r²SCAN+U single point, 15 runs (8 atoms): from 28 s (60 k-points, light settings) to 6.1 min (48 k-points, spin-polarised) on 4 vCPUs (Intel Xeon), summing to 29 min.", "r²SCAN+U single point, 17 runs (light settings): from 12 s (16 atoms, 30 k-points, spin-polarised) to 3.3 min (16 atoms, 32 k-points, spin-polarised) on 16 vCPUs, summing to 14 min.", "r²SCAN+U search for the lowest filling of the orbitals, 4 runs (8 atoms, spin-polarised, light settings): from 89 s (18 k-points) to 5.0 min (20 k-points) on 4 vCPUs (Intel Xeon), summing to 13 min.", "r²SCAN+U relaxation, 14 runs: from 35 s (8 atoms, 108 k-points, 6 steps) to 7.3 min (16 atoms, 24 k-points, spin-polarised, 6 steps) on 16 vCPUs, summing to 41 min.", "r²SCAN+U relaxation (8 atoms, 48 k-points, 9 steps): 96 s on 4 vCPUs (Intel Xeon).", "r²SCAN+U relaxation (16 atoms, 120 k-points, spin-polarised, 2 steps): 6.8 min on 32 vCPUs (Intel Xeon).", "r²SCAN+U relaxation, with its SCF unconverged, 3 runs (16 atoms, spin-polarised): from 2.4 min (24 k-points) to 6.5 min (120 k-points) on 16 vCPUs (Intel Xeon), summing to 13 min.", "r²SCAN+U single point with band energies, 3 runs (8 atoms, 240 k-points, spin-polarised): from 96 s (bands at 191 k-points) to 2.1 min (bands at 53 k-points) on 16 vCPUs (Intel Xeon), summing to 5.6 min.", "r²SCAN+U single point with band energies (8 atoms, 36 k-points, bands at 12 k-points, spin-polarised): 54 s on 4 vCPUs (Intel Xeon).", "r²SCAN+U+SOC single point with band energies (8 atoms, 36 k-points, bands at 12 k-points): 68 s on 16 vCPUs (Intel Xeon).", "Together these used 26 vCPU-hours."]}}